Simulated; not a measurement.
{"formula": "SrCu3O4", "space_group": "Cmmm", "property": "phonon spectrum", "method": {"name": "harmonic phonons by finite displacements in r²SCAN", "program": "The DFT code for the forces and phonopy 4.13 for the interpolation, with our own scripts for the force constants and sums", "known_error": "In our tests of r²SCAN on magnetic insulators, mostly with a U, the highest optical frequency at Γ, without any longitudinal shift, was typically 1% from the measured one and at worst 35% (17 crystals), and the entropy, which lacks the spins' part, up to 22% too low (4)."}, "notes": ["The force constants are from frozen waves at 9 distinct wavevectors, on a superlattice that is at least 10 Å across.", "The LO–TO splitting is from Born charges and ε∞ found by perturbation theory with PBEsol+U, on the crystal as relaxed in PBEsol+U, with a U of 7 eV on Cu, so the longitudinal modes and the highest frequency are less sure than the rest.", "The optical frequencies at Γ are without the shift of the longitudinal modes.", "The sums over the modes are given whether or not the crystal survives to each temperature, and leave out anharmonicity, thermal expansion and the spins' part.", "An instability between the calculated wavevectors could be missed, as could a weak one to a uniform strain.", "The Debye temperature is that of a Debye spectrum with the same mean frequency, and can lie far from the usual one, which rests on the sound waves.", "The dispersion's lines are in the reciprocal axes of the conventional cell, and run from Γ up to the wave that doubles the primitive cell. A point with * is interpolated, which is least sure for the lowest branches, and can make a real mode imaginary. At ζ = 0 the longitudinal modes have their shift for that direction.", "Wavevectors q are in the reciprocal axes of the conventional cell. After ≡ comes the shortest equivalent one.", "The remaining notes are on the crystal's structure and ground state.", "r²SCAN can choose the wrong magnetic order, or give one to a crystal that really has none."], "caution": "The crystal's structure or ground state is in some doubt; see the notes after the results.", "values": {"has_imaginary_modes": false, "highest_frequency_cm-1": 626, "optical_frequencies_at_gamma_cm-1": [123, 130, 135, 141, 146, 147, 147, 183, 239, 260, 269, 290, 310, 382, 429, 497, 505, 539, 559, 593, 603], "highest_longitudinal_frequency_at_gamma_cm-1": 626, "frequencies_at_zone_boundary_cm-1": {"q = (1, 0, 0) ≡ (0, 1, 0)": [44, 78, 101, 106, 123, 138, 139, 139, 183, 213, 215, 222, 233, 247, 253, 308, 373, 430, 478, 504, 574, 579, 603, 621], "q = (1/2, 1/2, 0)": [46, 86, 110, 112, 120, 139, 140, 168, 193, 209, 216, 217, 238, 239, 246, 302, 431, 479, 490, 498, 524, 580, 584, 598], "q = (1, 0, 1/2) ≡ (0, 1, 1/2)": [53, 94, 97, 118, 131, 136, 168, 197, 200, 229, 231, 242, 246, 285, 287, 302, 366, 434, 474, 503, 544, 576, 579, 614], "q = (1/2, 1/2, 1/2)": [55, 80, 98, 136, 136, 146, 169, 202, 212, 232, 234, 238, 251, 273, 279, 295, 436, 464, 473, 493, 516, 559, 578, 589], "q = (0, 0, 1/2)": [74, 75, 89, 93, 118, 137, 138, 203, 203, 215, 227, 235, 254, 282, 299, 331, 375, 436, 501, 502, 535, 537, 590, 598]}, "dispersion_cm-1": {"(ζ, 0, 0)": {"ζ = 0": [0, 0, 0, 123, 130, 135, 146, 147, 147, 152, 183, 239, 261, 269, 290, 310, 382, 431, 497, 505, 559, 593, 603, 622], "ζ = 1/4*": [28, 58, 92, 111, 129, 139, 148, 152, 162, 172, 187, 211, 260, 267, 276, 308, 408, 452, 486, 504, 544, 579, 599, 619], "ζ = 1/2*": [56, 75, 104, 107, 134, 135, 160, 165, 185, 187, 214, 221, 239, 239, 272, 288, 428, 476, 493, 510, 518, 556, 600, 602], "ζ = 3/4*": [58, 75, 101, 114, 126, 132, 147, 169, 178, 195, 215, 219, 243, 249, 256, 297, 393, 446, 490, 502, 573, 579, 591, 594], "ζ = 1": [44, 78, 101, 106, 123, 138, 139, 139, 183, 213, 215, 222, 233, 247, 253, 308, 373, 430, 478, 504, 574, 579, 603, 621]}, "(0, ζ, 0)": {"ζ = 0": [0, 0, 0, 123, 130, 135, 141, 147, 147, 155, 183, 239, 260, 269, 290, 316, 382, 429, 505, 539, 550, 559, 603, 626], "ζ = 1/4*": [13, 27, 60, 121, 124, 131, 139, 140, 156, 168, 183, 238, 253, 267, 292, 311, 388, 418, 507, 536, 543, 570, 600, 626], "ζ = 1/2*": [26, 53, 102, 112, 123, 133, 134, 139, 161, 183, 188, 236, 237, 263, 297, 298, 397, 403, 501, 520, 558, 578, 597, 625], "ζ = 3/4*": [38, 80, 86, 122, 123, 135, 137, 139, 183, 190, 205, 222, 234, 256, 272, 305, 380, 420, 487, 508, 573, 576, 600, 623], "ζ = 1": [44, 78, 101, 106, 123, 138, 139, 139, 183, 213, 215, 222, 233, 247, 253, 308, 373, 430, 478, 504, 574, 579, 603, 621]}, "(0, 0, ζ)": {"ζ = 0": [0, 0, 0, 123, 130, 141, 146, 147, 147, 156, 183, 239, 260, 290, 310, 346, 382, 429, 497, 505, 539, 559, 593, 603], "ζ = 1/8*": [21, 23, 42, 121, 139, 145, 146, 147, 157, 161, 191, 238, 259, 289, 309, 343, 381, 430, 497, 504, 538, 556, 593, 602], "ζ = 1/4": [43, 46, 72, 113, 133, 142, 142, 177, 178, 180, 207, 237, 257, 286, 305, 337, 378, 432, 499, 503, 538, 547, 592, 600], "ζ = 3/8*": [63, 65, 86, 101, 124, 139, 139, 195, 196, 205, 222, 235, 255, 283, 301, 332, 376, 435, 501, 501, 537, 538, 590, 598], "ζ = 1/2": [74, 75, 89, 93, 118, 137, 138, 203, 203, 215, 227, 235, 254, 282, 299, 331, 375, 436, 501, 502, 535, 537, 590, 598]}}, "density_of_states": {"bin_width_cm-1": 40, "percent_of_modes": [0, 6, 9, 14, 8, 13, 10, 7, 0, 2, 5, 3, 8, 4, 10, 2]}, "mean_frequency_cm-1": 293, "mean_frequency_by_element_cm-1": {"Sr": 134, "Cu": 219, "O": 388}, "debye_temperature_of_the_mean_frequency_K": 562, "widest_gap_cm-1": 20, "branch_groups": [{"branches": 16, "range_cm-1": [0, 346], "kinetic_energy_percent": {"Cu": 50, "O": 32, "Sr": 19}}, {"branches": 8, "range_cm-1": [366, 626], "kinetic_energy_percent": {"O": 87, "Cu": 13}}], "zero_point_energy_meV_per_atom": 54.5, "vibrational_free_energy_meV_per_atom": {"50 K": 54, "100 K": 52, "200 K": 40, "298 K": 20, "600 K": -82, "1000 K": -272}, "vibrational_entropy_J_per_K_mol_atoms": {"50 K": 1.9, "100 K": 6.7, "200 K": 16.2, "298 K": 23.8, "600 K": 39.4, "1000 K": 51.7}, "isochoric_heat_capacity_J_per_K_mol_atoms": {"50 K": 4.1, "100 K": 10.2, "200 K": 17.2, "298 K": 20.6, "600 K": 23.6, "1000 K": 24.5}, "isochoric_specific_heat_at_298_K_J_per_g_K": 0.48, "mean_on_site_force_constant_N_per_m": {"Sr": 103, "Cu": 242, "O": 168}, "rms_displacement_along_one_axis_at_298_K_Å": {"Sr": 0.087, "Cu": 0.087, "O": 0.1}, "rms_displacement_along_one_axis_at_0_K_Å": {"Sr": 0.041, "Cu": 0.042, "O": 0.061}, "rms_displacement_by_axis_at_298_K_Å": {"Sr": {"a": 0.086, "b": 0.088, "c": 0.087}, "Cu": {"a": 0.063, "b": 0.063, "c": 0.12}, "O": {"a": 0.074, "b": 0.073, "c": 0.139}}}, "structure": {"cell": {"a": 5.469, "b": 10.918, "c": 3.56}, "sites": [["Sr", "2a", 0, 0, 0], ["Cu", "2c", 0.5, 0, 0.5], ["Cu", "4j", 0, 0.249, 0.5], ["O", "8q", 0.2525, 0.126, 0.5]], "relaxed_in": "r²SCAN", "starting_structure": "a calculated one, made by putting other elements into a structure from the Materials Project or the Crystallography Open Database and relaxing it with the learned potential PET-OMat"}, "ground_state": {"method": "r²SCAN", "program": "dft", "energy_above_hull_meV_per_atom": 27, "magnetic_order": "antiferromagnetic"}, "notes_on_the_results": {"notes": ["The zone's boundary is listed only where a wave doubles the cell. The softest mode there has 39% of its kinetic energy on Cu, 35% on Sr and 25% on O, and moves the atoms mostly along c. Cu moves furthest.", "The forces are those of its calculated antiferromagnetic order at 0 K.", "The remaining notes are on the crystal's structure and ground state.", "Without a U, the gap in r²SCAN of a compound with moments on an open d shell can be several times too narrow."]}, "run_times": {"this_property": ["r²SCAN single point, 24 runs (spin-polarised): from 46 s (16 atoms, 256 k-points) to 2.9 min (32 atoms, 128 k-points) on 16 vCPUs (AMD EPYC), summing to 33 min.", "r²SCAN single point, 31 runs (32 atoms, 128 k-points, spin-polarised): 97 s to 2.6 min each on 16 vCPUs, summing to 62 min.", "PBEsol+U single point, 5 runs (16 atoms, spin-polarised): from 7 s (36 k-points, light settings) to 21 s (240 k-points) on 4 vCPUs (AMD EPYC), summing to 60 s.", "PBEsol+U single point (16 atoms, 288 k-points, spin-polarised): 12 s on 16 vCPUs (AMD EPYC).", "PBEsol+U search for the lowest filling of the orbitals, 2 runs (16 atoms, 18 k-points, spin-polarised, light settings): 5 to 10 s each on 4 vCPUs (AMD EPYC).", "PBEsol+U relaxation (16 atoms, 96 k-points, spin-polarised, 6 steps): 15 s on 16 vCPUs (AMD EPYC).", "PBEsol+U single point with band energies, 3 runs (16 atoms, 240 k-points, spin-polarised): from 11 s (bands at 15 k-points) to 21 s (bands at 110 k-points) on 16 vCPUs (AMD EPYC), summing to 44 s.", "PBEsol+U DFPT permittivity and Born charges with their ground state (16 atoms, 120 k-points, 480-point k-mesh for the field's response in a reduced basis, spin-polarised): 6.2 min on 16 vCPUs (AMD EPYC).", "phonopy, phonon spectrum and thermal properties from given force constants (8 atoms): 3 s on 4 vCPUs (AMD EPYC).", "phonopy, phonon density of states from given force constants (8 atoms): 2 s on 4 vCPUs (AMD EPYC).", "phonopy, phonon dispersion from given force constants (8 atoms): 2 s on 4 vCPUs (AMD EPYC).", "Together these used 27 vCPU-hours."]}}